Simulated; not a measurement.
{"formula": "C14H12Ag2N2O4", "space_group": "C2/c", "property": "one free layer's structure and bands, and the energy to peel it off the crystal", "method": {"name": "r²SCAN+rVV10, with HSE06 for the gap that is marked so", "program": "dft", "known_error": "In our tests its exfoliation energies lay within the wide scatter of measurements for three crystals and 35% under the one measurement for a fourth, the gaps of 11 monolayers were on average a fifth narrower than tunnelling spectra give on a substrate (which itself narrows them), and the ionisation energies of three dichalcogenides were within 0.15 eV of the usual values on a substrate, so that with the narrow gaps their affinities came out 0.4 to 0.6 eV too large, while wide-gap BN's ionisation energy was 1.5 eV too small. Those tests were all without HSE06."}, "notes": ["Energies are for each Å² that the layer has in the crystal.", "Here k is in the reciprocal vectors of the layer's cell.", "The layer's values leave out spin–orbit coupling.", "The shortest contact between the crystal's layers is H–H.", "The layer was relaxed with about 14 Å of vacuum between its images, keeping its symmetry, and wasn't tested for distortions or unstable vibrations. Its cell is converged to about 0.3% by its stress, with any steps made between relaxations in fixed cells.", "The space group and the ground state are the bulk crystal's, as are the sizes of the errors in the later notes, though their warnings about the method hold for the layer too.", "The remaining notes are on the crystal's structure and ground state.", "r²SCAN+rVV10 puts Cu's and Ag's filled d levels too high, so such a compound's gap is typically 0.6 to 1.1 eV too narrow, and can close."], "caution": "Some of these results are doubtful; see the notes after them.", "values": {"exfoliation_energy_meV_per_Å2": 14.1, "exfoliation_energy_meV_per_atom": 13, "layer_band_gap_eV": 2.14, "layer_gap_is_direct": true, "layer_valence_top_at": "k = (0.5, −0.5)", "layer_conduction_bottom_at": "k = (0.5, −0.5)", "layer_band_gap_hse06_eV": 3.32, "layer_ionisation_energy_eV": 4.58, "layer_electron_affinity_eV": 2.44, "layer_magnetic_order": "none", "layer_thickness_between_outermost_nuclei_Å": 14.39, "layer_strain_when_freed_percent": {"least": -2.8, "greatest": -0.3}, "layer_spacing_in_the_crystal_Å": 10.87, "shortest_contact_between_layers_Å": 2.23}, "structure": {"free_layer": {"layer_group_in_its_standard_setting": "p112/a", "cell": {"a": 6.977, "b": 8.735, "gamma": 105.37}, "columns": ["element", "x", "y", "height_Å"], "atoms": [["Ag", 0.6957, 0.5718, -0.492], ["Ag", 0.8043, 0.9282, -0.492], ["Ag", 0.1957, 0.0718, 0.492], ["Ag", 0.3043, 0.4282, 0.492], ["C", 0.1745, 0.1797, -6.261], ["C", 0.3255, 0.3203, -6.261], ["C", 0.1002, 0.1092, -5.056], ["C", 0.3998, 0.3908, -5.056], ["C", 0.1758, 0.1779, -3.845], ["C", 0.3242, 0.3221, -3.845], ["C", 0.0337, 0.6823, -3.211], ["C", 0.4663, 0.8177, -3.211], ["C", 0.1056, 0.0925, -2.561], ["C", 0.3944, 0.4075, -2.561], ["C", 0.1456, 0.7185, -1.933], ["C", 0.3544, 0.7815, -1.933], ["C", 0.6482, 0.2183, -0.362], ["C", 0.8518, 0.2817, -0.362], ["C", 0.1482, 0.7183, 0.362], ["C", 0.3518, 0.7817, 0.362], ["C", 0.6456, 0.2185, 1.933], ["C", 0.8544, 0.2815, 1.933], ["C", 0.6056, 0.5925, 2.561], ["C", 0.8944, 0.9075, 2.561], ["C", 0.5337, 0.1823, 3.211], ["C", 0.9663, 0.3177, 3.211], ["C", 0.6758, 0.6779, 3.845], ["C", 0.8242, 0.8221, 3.845], ["C", 0.6002, 0.6092, 5.056], ["C", 0.8998, 0.8908, 5.056], ["C", 0.6745, 0.6797, 6.261], ["C", 0.8255, 0.8203, 6.261], ["O", 0.5781, 0.4706, -2.449], ["O", 0.9219, 0.0294, -2.449], ["O", 0.2378, 0.0872, -1.716], ["O", 0.2622, 0.4128, -1.716], ["O", 0.7378, 0.5872, 1.716], ["O", 0.7622, 0.9128, 1.716], ["O", 0.0781, 0.9706, 2.449], ["O", 0.4219, 0.5294, 2.449], ["N", 0.0454, 0.6879, -0.786], ["N", 0.4546, 0.8121, -0.786], ["N", 0.5454, 0.1879, 0.786], ["N", 0.9546, 0.3121, 0.786], ["H", 0.1152, 0.1247, -7.197], ["H", 0.3848, 0.3753, -7.197], ["H", 0.5173, 0.5005, -5.04], ["H", 0.9827, 0.9995, -5.04], ["H", 0.0765, 0.7821, -3.904], ["H", 0.4235, 0.7179, -3.904], ["H", 0.068, 0.5801, -3.695], ["H", 0.432, 0.9199, -3.695], ["H", 0.6257, 0.8471, -3.032], ["H", 0.8743, 0.6529, -3.032], ["H", 0.5643, 0.1914, -1.284], ["H", 0.9357, 0.3086, -1.284], ["H", 0.0643, 0.6914, 1.284], ["H", 0.4357, 0.8086, 1.284], ["H", 0.1257, 0.3471, 3.032], ["H", 0.3743, 0.1529, 3.032], ["H", 0.568, 0.0801, 3.695], ["H", 0.932, 0.4199, 3.695], ["H", 0.5765, 0.2821, 3.904], ["H", 0.9235, 0.2179, 3.904], ["H", 0.0173, 0.0005, 5.04], ["H", 0.4827, 0.4995, 5.04], ["H", 0.6152, 0.6247, 7.197], ["H", 0.8848, 0.8753, 7.197]], "relaxed_in": "r²SCAN+rVV10"}, "bulk_crystal": {"cell": {"a": 8.989, "b": 21.737, "c": 7.011, "beta": 105.81}, "sites": [["Ag", "8f", 0.1764, 0.2266, 0.3059], ["C", "8f", 0.0291, 0.1621, 0.8544], ["C", "8f", 0.0295, 0.2676, 0.8519], ["C", "8f", 0.06, 0.103, 0.9645], ["C", "8f", 0.0731, 0.4629, 0.8166], ["C", "8f", 0.0739, 0.4259, 0.3169], ["C", "8f", 0.1455, 0.4818, 0.3832], ["C", "8f", 0.1579, 0.367, 0.3852], ["O", "8f", 0.1594, 0.3275, 0.2538], ["O", "8f", 0.2235, 0.3619, 0.5681], ["N", "8f", 0.0581, 0.2148, 0.9549], ["H", "8f", 0.0463, 0.0762, 0.5586], ["H", "8f", 0.0543, 0.3098, 0.9363], ["H", "8f", 0.109, 0.1108, 0.1228], ["H", "8f", 0.1294, 0.4196, 0.867], ["H", "8f", 0.1406, 0.0753, 0.9084], ["H", "8f", 0.2583, 0.481, 0.49]], "relaxed_in": "r²SCAN+rVV10", "starting_structure": "a measured one from the Crystallography Open Database"}}, "ground_state": {"method": "r²SCAN+rVV10", "program": "dft", "energy_above_hull_meV_per_atom": 231, "magnetic_order": "none"}, "notes_on_the_results": {"notes": ["The crystal's layers may have a better stacking, from which peeling would take more, but the search for it didn't settle.", "Where the edges lie is less sure than the gap, since other valleys may come close.", "In HSE06, by the DFT code, at the same positions and without spin–orbit coupling, the layer's gap is 3.32 eV, direct or nearly so. The crystal's gap in HSE06 is 3.25 eV."]}, "run_times": {"this_property": ["r²SCAN+rVV10 single point, 8 runs (68 atoms): from 15 s to 23 s (both of those: 36 k-points) on 16 vCPUs (AMD EPYC), summing to 2.6 min.", "r²SCAN+rVV10 relaxation in a fixed cell, 6 runs (68 atoms, 12 k-points, cell with vacuum): from 34 s to 60 s (both of those: 8 steps) on 16 vCPUs (AMD EPYC), summing to 4.5 min.", "r²SCAN+rVV10 single point with band energies, 2 runs (68 atoms, 12 k-points, cell with vacuum): 41 s (bands at 47 k-points) and 56 s (bands at 42 k-points) on 16 vCPUs (AMD EPYC).", "HSE06 single point with band energies, 2 runs (68 atoms): 48 s (6 k-points, bands at 2 k-points, cell with vacuum) and 50 s (20 k-points, bands at 3 k-points) on 32 vCPUs (AMD EPYC).", "Together these used 3.2 vCPU-hours."]}}